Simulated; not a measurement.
{"formula": "YV6Sn4Ge2", "space_group": "P6/mmm", "property": "magnetic ground state among collinear orders", "method": {"name": "r²SCAN", "program": "dft", "known_error": "On metals of V to Ni other than oxides and halides in our tests, it told rightly whether a magnet has a net moment or is an antiferromagnet in 82 of 96, made strong magnets' net moments 14% too large on average, and gave moments to 13 of 22 that have no magnetic order. Its competing phases and elements may have used any of our builds. Put on one zero, their energies agreed within 0.13 meV per atom in nine of ten, but about one magnetic run in fifty ended in another state."}, "notes": ["The moments are spins alone, and a site's is that within a sphere whose radius is about 0.4 of its atom's shortest bond.", "The values with spin–orbit coupling rest on a further run, with no atom moved and the spins started along c. All the others leave it out.", "Moments that are too large can reverse the polarisation's sign, as they do in iron.", "r²SCAN puts grey tin, the reference for Sn, about 0.1 eV per atom too far below white tin, the metal (against the real difference in Mehl et al., arXiv:2010.07168). So a metal's formation energy can be about 0.1 eV too high for each Sn atom, as our fit to measured intermetallics also finds, with a wide scatter. That changes its energy above the hull only where elemental Sn is a competing phase.", "In our tests r²SCAN made most magnetic metals' net moments too large, a few by over half. A weak moment can be several times too large, and even a large one may not be real."], "caution": "Some of these results are doubtful; see the notes after them.", "values": {"magnetic_order": "ferrimagnetic", "kind_of_order_is_decided_in_this_method": false, "net_moment_μB_per_formula_unit": 1.08, "magnetisation_T": 0.055, "site_moments_μB": {"V": [1.0, -1.44]}, "spin_polarisation_at_fermi_level_percent": -20, "with_spin_orbit": {"sizes_of_spin_moments_μB": {"V": {"from": 1.0, "to": 1.45}}, "net_spin_moment_μB_per_formula_unit": 1.05}, "without_it_on_the_same_k_points": {"sizes_of_spin_moments_μB": {"V": {"from": 1.0, "to": 1.45}}, "net_spin_moment_μB_per_formula_unit": 1.05}, "list_of_orders": [{"order": "the ground state's order (spins opposed in 2/3 of the V–V pairs at 2.70 Å, none at 4.21 Å, 2/3 at 4.67 Å and none at 4.71 Å)", "energy_meV_per_magnetic_atom": -25}, {"order": "spins opposed in 2/3 of the V–V pairs at 2.70 Å, 1/3 at 4.21 Å, 2/3 at 4.67 Å and 1/3 at 4.71 Å", "energy_meV_per_magnetic_atom": -23}, {"order": "spins opposed in 2/3 of the V–V pairs at 2.70 Å, none at 4.21 Å, 1/3 at 4.67 Å and none at 4.71 Å (0.5 to 1.1 μB on V)", "energy_meV_per_magnetic_atom": -17.6}, {"order": "spins opposed in 2/3 of the V–V pairs at 2.70 Å, all at 4.21 Å, 2/3 at 4.67 Å and all at 4.71 Å (0.6 to 1.0 μB on V)", "energy_meV_per_magnetic_atom": -5.0}, {"order": "no moments", "energy_meV_per_magnetic_atom": 0}]}, "structure": {"cell": {"a": 5.442, "c": 8.932}, "sites": [["Y", "1a", 0, 0, 0], ["V", "6i", 0.5, 0, 0.2346], ["Sn", "2d", "1/3", "2/3", 0.5], ["Sn", "2e", 0, 0, 0.3359], ["Ge", "2c", "1/3", "2/3", 0]], "relaxed_in": "r²SCAN", "starting_structure": "a calculated one from the Open Quantum Materials Database"}, "ground_state": {"method": "r²SCAN", "program": "dft", "energy_above_hull_meV_per_atom": 14}, "notes_on_the_results": {"notes": ["By their coarse meshes of k-points, the list's energies can be several meV off.", "The polarisation is averaged over about 0.1 eV, and is negative since it favours the minority spin.", "The magnetic order is undecided, since the lowest states are too close to rank with confidence. One of them has opposed spins and no net moment, and the values are for another. Spins are opposed in 2/3 of the V–V pairs at 2.72 Å. Only some starts reach its moments, and DFT often gives such a metal moments that the real one lacks, so this one's may not be real.", "This is the lowest state found from 14 collinear starts. The list's distances and energies, per V, are from rougher runs with fewer k-points, on the structure relaxed from parallel spins. With the two compared states relaxed and with the full k-points, this state lies 34 meV per V below the state without moments."]}}